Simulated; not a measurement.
{"formula": "Ba11In6O3", "space_group": "I4/mcm", "property": "phonon spectrum", "method": {"name": "harmonic phonons by finite displacements in r²SCAN", "program": "The DFT code for the forces and phonopy 4.13 for the interpolation, with our own scripts for the force constants and sums", "known_error": "In our tests on crystals that r²SCAN makes metals without moments, the entropy at 298 K was typically 2% from the measured one and at worst 13% too low (13 crystals), the highest optical frequency at Γ, without any longitudinal shift, typically 4% and at worst 14% (14), and the zone's boundary wasn't tested."}, "notes": ["The force constants are from frozen waves at 2 distinct wavevectors, on a superlattice that is at least 11 Å across. The softest waves were calculated again with more k-points.", "The electrons are smeared by 0.15 eV, which weakens any anomaly that comes from the Fermi surface.", "The sums over the modes are given whether or not the crystal survives to each temperature, and leave out anharmonicity, thermal expansion and the electrons' part.", "The k-points can move a metal's low modes far: in our tests a denser mesh raised one by half in one metal, and made a large imaginary one real in another.", "An instability that the Fermi surface causes between the calculated wavevectors could be missed, as could a weak one to a uniform strain.", "The Debye temperature is that of a Debye spectrum with the same mean frequency, and can lie far from the usual one, which rests on the sound waves.", "The dispersion's lines are in the reciprocal axes of the conventional cell, and run from Γ up to the wave that doubles the primitive cell. A point with * is interpolated, which is least sure for the lowest branches, and can make a real mode imaginary. Only the lowest and the highest modes are listed, and … stands for the rest.", "Wavevectors q are in the reciprocal axes of the conventional cell. After ≡ comes the shortest equivalent one."], "structure": {"cell": {"a": 15.482, "c": 11.21}, "sites": [["Ba", "4c", 0, 0, 0], ["Ba", "8h", 0.2305, 0.7305, 0], ["Ba", "16i", 0.1261, 0.1261, 0.25], ["Ba", "16l", 0.1256, 0.6256, 0.2971], ["In", "8h", 0.0656, 0.5656, 0], ["In", "16k", 0.0008, 0.7571, 0], ["O", "4a", 0, 0, 0.25], ["O", "8e", 0.25, 0.25, 0.25]], "relaxed_in": "r²SCAN", "starting_structure": "a calculated one from the Materials Project"}, "values": {"has_imaginary_modes": false, "highest_frequency_cm-1": 284, "optical_frequencies_at_gamma_cm-1": [33, 34, 36, 36, 38, 38, 38, 38, 38, 39, 39, 42, 42, 42, 43, 44, 44, 46, 47, 49, 50, 50, 50, 52, 52, 54, 55, 56, 56, 58, 58, 63, 63, 64, 64, 64, 65, 66, 66, 67, 68, 68, 69, 69, 69, 71, 71, 71, 71, 72, 74, 75, 75, 75, 76, 76, 78, 78, 78, 81, 81, 81, 83, 83, 83, 85, 85, 86, 86, 86, 89, 90, 90, 91, 94, 94, 96, 97, 97, 98, 98, 98, 100, 100, 100, 100, 102, 102, 103, 105, 106, 106, 107, 126, 127, 127, 129, 138, 143, 144, 147, 149, 168, 168, 196, 198, 198, 200, 225, 225, 228, 228, 236, 248, 251, 282, 282], "frequencies_at_zone_boundary_cm-1": {"q = (0, 0, 1) ≡ (1, 0, 0)": [14, 26, 26, 31, 31, 33, 33, 33, 33, 38, 40, 40, 40, 42, 42, 46, 47, 48, 48, 48, 49, 49, 49, 50, 50, 50, 51, 52, 53, 53, 56, 56, 58, 58, 58, 59, 60, 61, 62, 64, 64, 64, 64, 64, 67, 69, 69, 71, 71, 71, 71, 72, 72, 73, 73, 74, 74, 76, 76, 77, 77, 77, 78, 78, 78, 80, 80, 84, 85, 89, 89, 89, 92, 92, 94, 94, 95, 95, 96, 97, 97, 97, 97, 98, 98, 99, 99, 99, 101, 101, 101, 104, 106, 109, 109, 114, 116, 116, 123, 139, 140, 143, 143, 148, 148, 171, 171, 198, 198, 199, 200, 224, 224, 228, 231, 237, 245, 251, 282, 282]}, "dispersion_cm-1": {"(ζ, 0, 0)": {"ζ = 0": [0, 0, 0, 33, 34, 36, 36, 38, 38, 38, 38, 38, 39, 39, 42, 42, 42, 43, 44, 44, 46, 47, 49, "…", 228, 228, 236, 248, 251, 282, 282], "ζ = 1/2*": [18, 19, 27, 30, 30, 33, 34, 35, 37, 38, 40, 41, 41, 41, 42, 43, "…", 236, 270, 271, 272, 272], "ζ = 1": [14, 26, 26, 31, 31, 33, 33, 33, 33, 38, 40, 40, 40, 42, 42, 46, 47, 48, 48, 49, 49, "…", 231, 237, 245, 251, 282, 282]}, "(ζ, ζ, 0)": {"ζ = 0": [0, 0, 0, 33, 34, 36, 36, 38, 38, 38, 38, 38, 39, 39, 42, 42, 42, 43, 44, 44, 46, 47, 49, "…", 228, 228, 236, 248, 251, 282, 282], "ζ = 1/4*": [13, 15, 23, 30, 33, 33, 35, 36, 36, 37, 39, 40, 41, 41, 42, "…", 236, 248, 270, 272, 283], "ζ = 1/2*": [23, 26, 27, 28, 28, 32, 35, 36, 36, 40, 40, 42, 42, 42, 42, 44, 44, 44, "…", 236, 247, 247, 283, 284]}, "(0, 0, ζ)": {"ζ = 0": [0, 0, 0, 33, 34, 36, 36, 38, 38, 38, 38, 38, 39, 39, 42, 42, 42, 43, 44, 44, 46, 47, 49, "…", 228, 228, 236, 248, 251, 282, 282], "ζ = 1/2*": [26, 26, 26, 31, 31, 32, 33, 34, 35, 35, 38, 38, 38, 40, 41, 41, 43, 44, 47, 47, 48, 48, "…", 201, 225, 225, 247, 251, 282, 282], "ζ = 1": [14, 26, 26, 31, 31, 33, 33, 33, 33, 38, 40, 40, 40, 42, 42, 46, 47, 48, 48, 49, 49, "…", 231, 237, 245, 251, 282, 282]}}, "density_of_states": {"bin_width_cm-1": 20, "percent_of_modes": [0, 10, 20, 22, 20, 9, 3, 3, 2, 5, 2, 2, 1, 2, 1]}, "mean_frequency_cm-1": 93, "mean_frequency_by_element_cm-1": {"Ba": 71, "In": 77, "O": 207}, "debye_temperature_of_the_mean_frequency_K": 179, "widest_gap_cm-1": 8, "branch_groups": [{"branches": 116, "range_cm-1": [0, 237], "kinetic_energy_percent": {"Ba": 57, "In": 31, "O": 12}}, {"branches": 4, "range_cm-1": [245, 284], "kinetic_energy_percent": {"O": 99}}], "zero_point_energy_meV_per_atom": 17.3, "vibrational_free_energy_meV_per_atom": {"50 K": 15, "100 K": 6, "200 K": -28, "298 K": -73, "600 K": -257, "1000 K": -560}, "vibrational_entropy_J_per_K_mol_atoms": {"50 K": 11.0, "100 K": 23.8, "200 K": 39.5, "298 K": 49.1, "600 K": 66.3, "1000 K": 79.0}, "isochoric_heat_capacity_J_per_K_mol_atoms": {"50 K": 15.2, "100 K": 21.1, "200 K": 23.8, "298 K": 24.4, "600 K": 24.8, "1000 K": 24.9}, "isochoric_specific_heat_at_298_K_J_per_g_K": 0.217, "mean_on_site_force_constant_N_per_m": {"Ba": 48, "In": 44, "O": 42}, "rms_displacement_along_one_axis_at_298_K_Å": {"Ba": 0.137, "In": 0.131, "O": 0.127}, "rms_displacement_along_one_axis_at_0_K_Å": {"Ba": 0.046, "In": 0.047, "O": 0.074}, "rms_displacement_by_axis_at_298_K_Å": {"Ba": {"c": 0.137, "perpendicular to c": 0.136}, "In": {"c": 0.143, "perpendicular to c": 0.125}, "O": {"c": 0.139, "perpendicular to c": 0.12}}}, "ground_state": {"method": "r²SCAN", "program": "dft", "energy_above_hull_meV_per_atom": 0, "magnetic_order": "none"}, "notes_on_the_results": {"notes": ["The zone's boundary is listed only where a wave doubles the cell. The softest mode there has 82% of its kinetic energy on Ba and 18% on In, and moves the atoms mostly perpendicular to c. Ba moves furthest."]}, "run_times": {"this_property": ["r²SCAN single point, 46 runs: from 25 s (40 atoms, 32 k-points) to 8.1 min (80 atoms, 48 k-points) on 16 vCPUs (AMD EPYC), summing to 2.1 h.", "phonopy, phonon spectrum and thermal properties from given force constants (40 atoms): 3 s on 4 vCPUs (AMD EPYC).", "phonopy, phonon density of states from given force constants (40 atoms): 2 s on 4 vCPUs (AMD EPYC).", "phonopy, phonon dispersion from given force constants (40 atoms): 2 s on 4 vCPUs (AMD EPYC).", "Together these used 34 vCPU-hours."]}}